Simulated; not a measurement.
{"formula": "Ba4Sc3O10", "space_group": "I4/mmm", "property": "phonon spectrum", "method": {"name": "harmonic phonons by finite displacements in r²SCAN", "program": "Our DFT code for the forces and phonopy 4.13 for the interpolation, with our own scripts for the force constants and sums", "known_error": "In our tests of r²SCAN, 11 of 136 crystals with a measured structure had an imaginary mode, and in 7 crystals whose lowest mode was at 20i to 73i cm⁻¹, VASP's lay within 9 cm⁻¹ of it."}, "notes": ["The force constants are from frozen waves at 10 distinct wavevectors, on a superlattice that is at least 11 Å across.", "The electrons are smeared by 0.15 eV, which weakens any anomaly that comes from the Fermi surface.", "The zone's boundary is listed only where a wave doubles the cell.", "The k-points can move a metal's low modes far: in our tests a denser mesh raised one by half in one metal, and made a large imaginary one real in another.", "The spectrum is that of this magnetic state, and weak moments that the real metal lacks could hide an instability.", "The dispersion's lines are in the reciprocal axes of the conventional cell, and run from Γ up to the wave that doubles the primitive cell.", "A negative frequency is an imaginary one.", "Wavevectors q are in the reciprocal axes of the conventional cell.", "The remaining notes are on the crystal's structure and ground state.", "r²SCAN can give a metal moments that are too large, or that the real one lacks, and can choose the wrong order."], "caution": "Some of these results are doubtful; see the notes after them.", "values": {"has_imaginary_modes": true, "most_imaginary_frequency_cm-1": -88, "most_imaginary_at": "q = (1/2, 1/2, 0)", "highest_frequency_cm-1": 669, "optical_frequencies_at_gamma_cm-1": [52, 52, 60, 60, 80, 80, 85, 90, 118, 128, 128, 128, 128, 133, 133, 145, 146, 166, 166, 180, 180, 196, 198, 210, 215, 215, 219, 219, 228, 256, 262, 275, 275, 279, 283, 283, 286, 286, 388, 411, 480, 480, 488, 488, 492, 492, 496, 514], "frequencies_at_zone_boundary_cm-1": {"q = (1/2, 1/2, 0)": [-88, -69, 53, 72, 75, 77, 80, 81, 82, 92, 94, 94, 95, 98, 99, 107, 109, 112, 114, 126, 127, 157, 159, 175, 181, 208, 222, 222, 236, 240, 241, 244, 255, 255, 293, 293, 319, 319, 344, 363, 368, 388, 391, 464, 480, 484, 498, 504, 618, 644, 669], "q = (0, 0, 1)": [27, 27, 31, 31, 56, 63, 72, 72, 77, 77, 94, 115, 128, 128, 129, 129, 132, 132, 149, 163, 163, 163, 183, 183, 184, 192, 212, 217, 217, 217, 217, 235, 251, 267, 274, 274, 277, 284, 284, 285, 285, 385, 413, 480, 480, 488, 488, 492, 492, 503, 505], "q = (1/2, 0, 1/2)": [63, 69, 70, 75, 80, 80, 81, 84, 88, 89, 89, 90, 108, 111, 129, 136, 141, 144, 148, 160, 160, 170, 181, 201, 216, 227, 230, 233, 242, 244, 252, 252, 261, 264, 266, 266, 268, 271, 277, 327, 355, 394, 396, 464, 465, 474, 478, 479, 535, 571, 596]}, "dispersion_cm-1": {"(ζ, 0, 0)": {"ζ = 0": [0, 0, 0, 52, 52, 60, 60, 80, 80, 85, 90, 118, 128, 128, 128, 128, 133, 133, 145, 146, 166, 166, 180, 180, 196, 198, 210, 215, 215, 219, 219, 228, 256, 262, 275, 275, 279, 283, 283, 286, 286, 388, 411, 480, 480, 488, 488, 492, 492, 496, 514], "ζ = 1/2": [63, 69, 70, 75, 80, 81, 81, 83, 89, 89, 89, 90, 108, 110, 129, 136, 141, 144, 148, 160, 160, 171, 180, 201, 216, 227, 230, 233, 241, 245, 252, 253, 260, 264, 265, 266, 268, 271, 278, 327, 355, 394, 396, 464, 465, 474, 478, 479, 535, 571, 596], "ζ = 1": [27, 27, 31, 31, 56, 63, 72, 72, 77, 77, 94, 115, 128, 128, 129, 129, 132, 132, 149, 163, 163, 163, 183, 183, 184, 192, 212, 217, 217, 217, 217, 235, 251, 267, 274, 274, 277, 284, 284, 285, 285, 385, 413, 480, 480, 488, 488, 492, 492, 503, 505]}, "(ζ, ζ, 0)": {"ζ = 0": [0, 0, 0, 52, 52, 60, 60, 80, 80, 85, 90, 118, 128, 128, 128, 128, 133, 133, 145, 146, 166, 166, 180, 180, 196, 198, 210, 215, 215, 219, 219, 228, 256, 262, 275, 275, 279, 283, 283, 286, 286, 388, 411, 480, 480, 488, 488, 492, 492, 496, 514], "ζ = 1/4": [59, 67, 71, 77, 80, 81, 84, 84, 88, 90, 95, 95, 98, 113, 128, 136, 140, 148, 151, 156, 178, 179, 183, 187, 207, 220, 224, 229, 231, 231, 240, 241, 245, 266, 269, 272, 279, 302, 308, 313, 321, 389, 395, 471, 475, 477, 479, 479, 552, 570, 597], "ζ = 1/2": [-88, -69, 53, 72, 75, 77, 80, 81, 82, 92, 94, 94, 95, 98, 99, 107, 109, 112, 114, 126, 127, 157, 159, 175, 181, 208, 222, 222, 236, 240, 241, 244, 255, 255, 293, 293, 319, 319, 344, 363, 368, 388, 391, 464, 480, 484, 498, 504, 618, 644, 669]}, "(0, 0, ζ)": {"ζ = 0": [0, 0, 0, 52, 52, 60, 60, 80, 80, 85, 90, 118, 128, 128, 128, 128, 133, 133, 145, 146, 166, 166, 180, 180, 196, 198, 210, 215, 215, 219, 219, 228, 256, 262, 275, 275, 279, 283, 283, 286, 286, 388, 411, 480, 480, 488, 488, 492, 492, 496, 514], "ζ = 1/2": [14, 14, 32, 42, 42, 67, 67, 77, 79, 79, 93, 116, 128, 128, 128, 128, 132, 132, 147, 154, 164, 164, 181, 181, 190, 195, 211, 216, 216, 219, 219, 232, 253, 265, 274, 274, 278, 283, 283, 286, 286, 387, 412, 480, 480, 488, 488, 492, 492, 498, 511], "ζ = 1": [27, 27, 31, 31, 56, 63, 72, 72, 77, 77, 94, 115, 128, 128, 129, 129, 132, 132, 149, 163, 163, 163, 183, 183, 184, 192, 212, 217, 217, 217, 217, 235, 251, 267, 274, 274, 277, 284, 284, 285, 285, 385, 413, 480, 480, 488, 488, 492, 492, 503, 505]}}, "density_of_states": {"bin_width_cm-1": 40, "percent_of_modes": [0, 10, 18, 11, 8, 12, 12, 6, 3, 4, 0, 7, 4, 2, 2, 1, 0], "percent_imaginary": 0.3}, "mean_frequency_cm-1": null, "zero_point_energy_meV_per_atom": null, "vibrational_entropy_J_per_K_mol_atoms": null, "isochoric_heat_capacity_J_per_K_mol_atoms": null}, "structure": {"cell": {"a": 4.181, "c": 29.993}, "sites": [["Ba", "4e", 0, 0, 0.2984], ["Ba", "4e", 0, 0, 0.4311], ["Sc", "2a", 0, 0, 0], ["Sc", "4e", 0, 0, 0.1392], ["O", "4c", 0, 0.5, 0], ["O", "4e", 0, 0, 0.0698], ["O", "4e", 0, 0, 0.2098], ["O", "8g", 0, 0.5, 0.1392]], "relaxed_in": "r²SCAN", "starting_structure": "a calculated one from the Alexandria database"}, "ground_state": {"method": "r²SCAN", "program": "our DFT code", "energy_above_hull_meV_per_atom": 91, "magnetic_order": "ferromagnetic", "kind_of_order_is_decided_in_this_method": false}, "notes_on_the_results": {"notes": ["The imaginary modes weren't calculated again with more k-points, although too few can make one where the bands are steep.", "There are imaginary modes at 2 of the 10 wavevectors that were calculated. The lowest calculated mode is 88i cm⁻¹ at q = (1/2, 1/2, 0). It has 91% of its kinetic energy on O, and moves the atoms mostly perpendicular to c. O moves furthest. So in r²SCAN the crystal would distort at 0 K, but that functional can invent such a mode in a magnetic metal. In our test it gave a stable ferromagnet (hcp Co) a mode of about 250i cm⁻¹ in two codes, where PBEsol has a real one at 266 cm⁻¹.", "The sums over the modes don't count as values, since they need every mode to be real. With every imaginary mode, which is 0.3% of all, taken as a real one of the same size, the sums over the zone give a mean frequency of 235 cm⁻¹, a zero-point energy of 43.7 meV per atom, and at 298 K an entropy of 28.7 and a heat capacity of 21.9 J/(K·mol of atoms). The lowest gap in the spectrum runs from 368 to 385 cm⁻¹.", "It's calculated as a metal, without LO–TO splitting, so if the real crystal has a gap, the top of each band of modes may be too low.", "The forces are those of its calculated ferromagnetic order at 0 K.", "The remaining notes are on the crystal's structure and ground state.", "The magnetic order is undecided, since the lowest states are too close to rank with confidence.", "The crystal's carriers and moments are those of holes in its anions' p bands. A functional without exact exchange spreads such holes too far, and so can a hybrid on the same symmetric structure. A real crystal would probably trap them, on single anions or in bonds between two, and not be a magnetic metal."]}, "run_times": {"this_property": ["Our DFT code, r²SCAN single point (17 atoms, 512 k-points, spin-polarised): 99 s on 4 vCPUs (Intel Xeon Platinum 8375C).", "Our DFT code, r²SCAN single point, 39 runs (spin-polarised): from 59 s (17 atoms, 512 k-points) to 16 min (68 atoms, 128 k-points) on 16 vCPUs, summing to 4.2 h.", "Our DFT code, r²SCAN single point, 61 runs (spin-polarised): from 6 s (17 atoms, 512 k-points) to 21 s (68 atoms, 128 k-points) on one H100 GPU, summing to 14 min.", "Our DFT code, r²SCAN single point, 4 runs (68 atoms, 128 k-points, spin-polarised): 4.4 to 9.6 min each on 32 vCPUs, summing to 24 min.", "phonopy, phonon spectrum and thermal properties from given force constants (17 atoms): 3 s on 4 vCPUs (AMD EPYC).", "phonopy, phonon density of states from given force constants (17 atoms): 2 s on 4 vCPUs (AMD EPYC).", "phonopy, phonon dispersion from given force constants (17 atoms): 2 s on 4 vCPUs (AMD EPYC).", "Together these used 80 vCPU-hours and 14 min of an H100."]}}